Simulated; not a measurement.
{"formula": "Pb4Fe3O8Cl", "space_group": "P4/mmm", "property": "band gap", "method": {"name": "HSE06, without phonons or spin–orbit coupling, but for the values that name the coupling", "program": "dft", "known_error": "In our tests on 44 magnetic insulators of 3d metals, HSE06 missed the measured gap, mostly an edge of absorption, by 0.7 eV on average, and was usually too wide."}, "notes": ["Whether the gap is direct is judged in the zone of the magnetic cell, which is twice as large as the crystal's primitive cell and folds its bands.", "Excitations within a partly filled d shell can absorb light far below this gap.", "That is with the moments along c, and is only an estimate, since a magnet's band edges may be other states in the two methods.", "The remaining notes are on the crystal's structure and ground state.", "r²SCAN+U can choose the wrong magnetic order, or give one to a crystal that really has none."], "caution": "The crystal's structure or ground state is in some doubt; see the notes after the results.", "values": {"band_gap_eV": 2.92, "gap_type": "indirect", "least_direct_gap_eV": 3.06, "band_gap_with_spin_orbit_eV": 2.58, "sizes_of_the_largest_moments_within_atomic_spheres_μB": {"Fe": 3.94, "O": 0.13}}, "measured": ["Measured: ordered moment 3.94 μB (for Fe, at 10 K, by neutron diffraction, on a powder)."], "structure": {"cell": {"a": 3.926, "c": 15.362}, "sites": [["Pb", "2g", 0, 0, 0.1155], ["Pb", "2g", 0, 0, 0.3781], ["Fe", "1c", 0.5, 0.5, 0], ["Fe", "2h", 0.5, 0.5, 0.2552], ["O", "2f", 0, 0.5, 0], ["O", "2h", 0.5, 0.5, 0.1339], ["O", "4i", 0, 0.5, 0.2871], ["Cl", "1d", 0.5, 0.5, 0.5]], "relaxed_in": "r²SCAN+U (U = 2.5 eV on Fe)", "starting_structure": "a calculated one from the Materials Project"}, "ground_state": {"method": "r²SCAN+U", "program": "dft", "energy_above_hull_meV_per_atom": 19, "band_gap_eV": 2.4, "band_gap_with_spin_orbit_eV": 2.05, "magnetic_order": "antiferromagnetic"}, "notes_on_the_results": {"notes": ["The gap with spin–orbit coupling is HSE06's, less the 0.34 eV that the coupling takes from the gap in r²SCAN+U on this structure.", "The remaining notes are on the crystal's structure and ground state.", "The ground state's band edges weren't searched for again with spin–orbit coupling, so its gap with that may be too wide."]}, "run_times": {"this_property": ["HSE06 single point with band energies (32 atoms, 25 k-points, bands at 7 k-points, spin-polarised): 66 s on 32 vCPUs (AMD EPYC)."]}}